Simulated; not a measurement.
{"title": "Selective deposition: binding and first reactions of HfCp₂Cl₂ [dichlorobis(cyclopentadienyl)hafnium] on β-Si₃N₄(0001) with 6.0 OH and 6.0 NH per nm²", "notation": "A star marks what is bound to the surface. Cp is cyclopentadienyl.", "series": [{"series": "Selective deposition: HfCp₂Cl₂ [dichlorobis(cyclopentadienyl)hafnium] on each surface", "what_changes": "the surface"}, {"series": "Selective deposition: each precursor on β-Si₃N₄(0001) with 6.0 OH and 6.0 NH per nm²", "what_changes": "the precursor"}], "method": {"slab": "The slab was cut from the bulk crystal, with five atomic planes. Its lowest layers are held at the bulk's places, and their cut bonds are capped with H. Its top was annealed with the learned potential PET-MAD-S 1.6, and r²SCAN+rVV10 then chose among several forms. For this record DFT relaxed all but the 60 held atoms of the slab's 150 (Si₄₅N₆₀H₃₆O₉), in a periodic cell of 13.16 by 13.16 Å at 120° (1.50 nm²) that is 30 Å high.", "dft": "Plane-wave PAW DFT, with a cutoff of 540 eV (around which the plane waves fade out), the Γ point alone, Gaussian smearing of 0.01 eV and a dipole correction. Each gas is one molecule in a box, at the same cutoff. Structures were converged on r²SCAN+rVV10's own forces, to 0.03 eV/Å unless a doubt says otherwise, by our optimiser, in which a learned potential only chooses the next point. Each energy is then a single point with a search for lower electronic states, magnetic ones included. The values in HSE06-D3(BJ), optB88-vdW, rev-vdW-DF2 and ωB97M-V are such single points on r²SCAN+rVV10's structures, and not those methods' own minima or saddles.", "search_for_poses": "Poses of the whole molecule were proposed by the learned potential PET-MAD-S 1.6.0 and another learned potential, from 240 starts and by brief heating. DFT relaxed 7 of the lowest. The bound state is the lowest that stayed whole, of those and of the reactions' own starts, and a lower one may exist.", "search_for_reactions": "The sorts of reaction were chosen by rule, from the molecule's groups and the face's sites. Each was searched with the potential PET-MAD (PET-MAD-S 1.6, learned from r²SCAN without spin), with D3(BJ) added, from many docked starts at a few sites of each kind and from the lowest poses, by climbing from half-made bonds and by driving them. A second search with a learned potential proposed further paths. DFT followed the likeliest paths of the likeliest sorts, going by their tops and by how firmly their products are held. A product is its own path's, and a lower one may lie at another site. A saddle has a negative curvature in DFT, and was followed down on both sides. No barrier was searched for between the gas, the bound state and a path's own start. A lower path, or another reaction altogether, may exist.", "warnings": "The optimiser's points go through the program's interface for dynamics, which can warn of a trajectory's energy whenever the search jumps to an unrelated structure. A real change of electronic state at a given structure shows against its single point, and is then listed as a doubt.", "states": "All of these are r²SCAN+rVV10's, unless a key names another method. An atom's number is its place in the cell, and a bonded neighbour is any atom within about 1.3 times the sum of the covalent radii, which at a saddle can be a mere contact. Energies count from the surface before the step, with any arriving gas far away. An imaginary wavenumber is from DFT's curvature along a direction that the optimiser's model gave, so its size is a lower limit. A slab's gap and edges are those of the whole thin slab at its k-points, surface states and underside included, so they aren't the material's own. Where a molecule has no bound empty level, its LUMO is a state of its box. The dipole is the whole cell's, and is positive where its positive end is on top. Lists of vibrations hold the other atoms still, and so can give a smaller imaginary one. Positions are those of the molecule and the atoms that hold it, with the vacuum along +z."}, "known_errors": ["This method's transition states missed our check against measurements: r²SCAN+rVV10 put 18 of 19, mostly of small molecules on silicon and metals, lower against the gas than experiments do, and was off by 0.38 eV on average (76% of their mean size, or 3.7 decades in a rate at 250 °C), and rev-vdW-DF2 by 0.30 eV (59%). A second check judged r²SCAN+rVV10's mean errors by pass marks that we fixed beforehand. Its measurements are mostly of small molecules, and its desorptions mostly of weakly bound ones, near 200 K. The 55 free-energy barriers to desorption from metals were 22% off, mostly too high, which passes, but is no better than guessing one value for all (rev-vdW-DF2 was 30% off, mostly too low, and misses). Without Au and Ag r²SCAN+rVV10's error is 32%, which would miss. The 31 on bare oxides and graphite were 18% off, which passes (rev-vdW-DF2 was 29% off, and misses). The 20 prefactors of desorption were 1.5 decades off, mostly too high, which only just passes, but is no better than guessing one value for all. The 16 free-energy barriers to a first reaction on metals were 26% off, mostly too low, which misses (rev-vdW-DF2 was 26% off, mostly too low, and misses). The 14 free-energy barriers to a layer's decomposition on metals were 51% off, mostly too high, which misses, and is no better than guessing one value for all (rev-vdW-DF2 was 50% off, and misses). The worst was four times too high, in a perfect layer that left its fragments no free site, and 3 more layers gave no value. The 10 chances that a precursor reacts at a collision were 4.2 decades off, too high in 8, which misses, and is no better than guessing one value for all (rev-vdW-DF2 was 4.0 decades off, too high in 8, and misses). About half of those references are our estimates from the dose that saturates a face, whereas the calculation is for its best site. The 12 chances that H₂ or CH₄ reacts at a collision with a metal were 1.6 decades off, too high in 12, which passes (rev-vdW-DF2 was 1.0 decades off, too high in 10, and passes). The 43 full layers' densities were 27% off, which misses. On metals the outcome was right for 42 of 43 molecules that react on heating, and 18 of 27 that leave whole, which misses. Another 5 of its slowest cases hadn't ended. No rate was checked for a precursor of Mo, Ru or Hf, on a native oxide, or for any precursor on a layer.", "In r²SCAN+rVV10, 39 bound states moved by 0.02 eV on average (1% of the binding), and by 0.2 eV at most. The tops of 34 fastest reactions moved by 0.11 eV (11% of the barrier): four were lower by 0.1 to 0.5 eV, and three were higher, the worst by 0.8 and 1.2 eV. Once a slower reaction's top fell by 0.5 eV, which made it the fastest. Both searches share their potentials and their rules for sites, so they can miss the same path.", "Outside the rates, energies are electronic ones, extrapolated to no smearing, with no zero-point, thermal or entropy terms and no spin–orbit coupling. They hold for this slab and coverage, and the slab's size wasn't varied for this case.", "The face is one ideal slab, without steps, defects or impurities other than any that its description names, and it carries one such molecule in each cell.", "These are calculated steps on ideal slabs, and no forecast of whether or where a film grows, even where the methods agree. A rule that we built on such steps called 22 of 50 published cases of selective deposition rightly (44%), where always saying “no selectivity” gets 25.", "The hydroxylated Si₃N₄ slab isn't in its lowest form. The values here count from the slab as it was prepared, unless they say otherwise."], "binding": {"value": {"quantity": "adsorption energy, which is negative where it binds. With its sign turned it's the barrier to desorption, if none lies in the way of adsorption", "eV": {"r²SCAN+rVV10": -0.78, "HSE06-D3(BJ)": -0.89, "optB88-vdW": -0.89, "rev-vdW-DF2": -0.65, "ωB97M-V": -0.9}, "agreement": "The slab's 5 methods with dispersion agree on the sign, and span 0.25 eV, or 32% of r²SCAN+rVV10's value."}, "relaxed_poses_above_the_lowest_in_r²SCAN+rVV10_eV": "0.00, 0.00, 0.01, 0.04, 0.09, 0.10, 0.50. These are the relaxations' own energies, before any search for a lower magnetic state.", "held_by": "2 hydrogen bonds between its Cl and the face's H", "shortest_distances_Å": {"its Cl to the face's H": 2.28}, "states": {"the surface alone": {"bonded_neighbours_Å": {"H136": "O133 0.97", "H143": "O140 0.97"}, "bader_charges_e": {"H136": 0.61, "H143": 0.61}, "gap_eV": {"r²SCAN+rVV10": 4.69, "HSE06-D3(BJ)": 5.07}, "band_edges_from_the_vacuum_eV": {"r²SCAN+rVV10": {"highest_filled": -6.61, "lowest_empty": -1.92}, "HSE06-D3(BJ)": {"highest_filled": -7.25, "lowest_empty": -2.17}}, "dipole_e_Å": -1.2}, "the free molecule": {"bonded_neighbours_Å": {"Hf151": "Cl173 2.40, Cl172 2.40, 10 C at 2.48 to 2.53", "Cl172": "Hf151 2.40"}, "bader_charges_e": {"Hf151": 2.25, "Cl172": -0.67}, "homo_lumo_gap_eV": {"r²SCAN+rVV10": 3.87, "HSE06-D3(BJ)": 4.66}}, "the bound molecule": {"bonded_neighbours_Å": {"H136": "O133 0.97", "H143": "O140 0.96", "Hf151": "Cl173 2.40, Cl172 2.45, 10 C at 2.46 to 2.52", "Cl172": "Hf151 2.45"}, "bader_charges_e": {"H136": 0.62, "H143": 0.61, "Hf151": 2.24, "Cl172": -0.68, "sum over the atoms from the gas": 0.06}, "gap_eV": {"r²SCAN+rVV10": 3.0, "HSE06-D3(BJ)": 4.01}, "dipole_e_Å": 0.04}}, "vibrations": {"method": "r²SCAN+rVV10, harmonic, with imaginary wavenumbers written as negative", "moving_atoms": "C10H10Cl2Hf", "zero_point_energy_less_the_reactants_eV": 0.02, "wavenumbers_per_cm": [3257, 3249, 3239, 3238, 3231, 3227, 3221, 3217, 3215, 3214, 1474, 1472, 1466, 1460, 1397, 1395, 1390, 1386, 1288, 1282, 1150, 1149, 1091, 1087, 1084, 1082, 1041, 1039, 1033, 1027, 958, 945, 926, 923, 865, 862, 860, 858, 854, 845, 841, 838, 825, 818, 629, 626, 622, 619, 330, 314, 307, 303, 289, 278, 257, 249, 179, 165, 149, 142, 130, 73, 62, 58, 42, 36, 26, 16, 14]}, "positions_Å": "O133 2.16 1.46 14.33; H136 1.57 0.86 14.81; O140 -2.36 1.05 14.34; H143 -1.43 1.17 14.57; Hf151 -0.87 2.42 17.69; C152 -2.16 2.38 19.80; C153 -3.11 2.60 18.78; C154 -3.17 1.42 17.98; C155 -2.27 0.49 18.52; C156 -1.62 1.08 19.63; H157 -1.90 3.08 20.57; H158 -3.67 3.50 18.61; H159 -3.76 1.29 17.09; H160 -2.06 -0.49 18.12; H161 -0.87 0.61 20.25; C162 0.54 4.50 17.52; C163 0.19 4.30 18.87; C164 0.84 3.12 19.33; C165 1.56 2.58 18.24; C166 1.36 3.43 17.12; H167 0.20 5.29 16.87; H168 -0.44 4.95 19.47; H169 0.79 2.71 20.32; H170 2.13 1.67 18.25; H171 1.76 3.27 16.13; Cl172 -0.03 0.53 16.39; Cl173 -2.03 3.66 15.99"}, "reactions": [{"sort": "exchange of its Cl with the face's O–H", "equation": "O–H* + HfCp₂Cl₂ → O–Hf(C₅H₅)₂Cl* + HCl", "reacting_bonds": {"where_the_path's_search_began": "at an OH bonded to one Si, with that group's own hydrogen, from a start that also touches an OH bonded to one Si", "bonds_to_form": ["H144–Cl173", "Hf151–O141"], "bonds_to_break": ["O141–H144"], "pairs_that_the_search_drew_together": ["Hf151–O135"], "bonds_free_to_break_or_stay": ["Hf151–Cl173"]}, "outcome": "One saddle was found on the path. The product has a lower form, which a learned potential found and DFT relaxed, and the way to it wasn't calculated.", "doubts": ["Some of these results are doubtful; see the notes after them."], "values": [{"quantity": "barrier, from the bound molecule to the highest saddle", "eV": {"r²SCAN+rVV10": 0.84, "HSE06-D3(BJ)": 0.86, "optB88-vdW": 0.79, "rev-vdW-DF2": 0.87, "ωB97M-V": 0.78}, "agreement": "The slab's 5 methods with dispersion span 0.09 eV, or 11% of r²SCAN+rVV10's value."}, {"quantity": "energy of the highest saddle, from the reactants apart", "eV": {"r²SCAN+rVV10": 0.06, "HSE06-D3(BJ)": -0.02, "optB88-vdW": -0.1, "rev-vdW-DF2": 0.22, "ωB97M-V": -0.13}, "agreement": "The slab's 5 methods with dispersion disagree on the sign, and span 0.35 eV, about a value near zero."}, {"quantity": "reaction energy with all the products on the surface, from the reactants apart", "eV": {"r²SCAN+rVV10": -0.25, "HSE06-D3(BJ)": -0.4, "optB88-vdW": -0.44, "rev-vdW-DF2": -0.16, "ωB97M-V": -0.36}, "agreement": "The slab's 5 methods with dispersion agree on the sign, and span 0.28 eV, or 112% of r²SCAN+rVV10's value."}, {"quantity": "reaction energy with the by-product in the gas, from the reactants apart", "eV": {"r²SCAN+rVV10": 0.11, "HSE06-D3(BJ)": 0.0, "optB88-vdW": -0.05, "rev-vdW-DF2": 0.18, "ωB97M-V": -0.04}, "agreement": "The slab's 5 methods with dispersion disagree on the sign, and span 0.23 eV, or 209% of r²SCAN+rVV10's value."}, {"quantity": "the same, with the product in its settled form", "eV": {"r²SCAN+rVV10": -0.3, "HSE06-D3(BJ)": -0.42, "optB88-vdW": -0.46, "rev-vdW-DF2": -0.19, "ωB97M-V": -0.49}, "agreement": "The slab's 5 methods with dispersion agree on the sign, and span 0.30 eV, or 100% of r²SCAN+rVV10's value."}, {"quantity": "desorption energy of the by-product, which includes the surface's relaxation afterwards, with no barrier searched for", "eV": {"r²SCAN+rVV10": 0.36, "HSE06-D3(BJ)": 0.4, "optB88-vdW": 0.39, "rev-vdW-DF2": 0.35, "ωB97M-V": 0.32}, "agreement": "The slab's 5 methods with dispersion agree on the sign, and span 0.08 eV, or 22% of r²SCAN+rVV10's value."}], "states": [{"state": "the path's start", "is": "a minimum", "energy_eV": -0.65, "lengths_Å": {"H144–Cl173": 2.79, "Hf151–O141": 2.39, "O141–H144": 1.0, "Hf151–O135": 4.98, "Hf151–Cl173": 2.58}, "bonded_neighbours_Å": {"O135": "H138 0.97, Si87 1.63", "O141": "H144 1.00, Si90 1.67, Hf151 2.39", "H144": "O141 1.00", "Hf151": "O141 2.39, 10 C at 2.47 to 2.54, Cl172 2.56, Cl173 2.58", "Cl173": "Hf151 2.58"}, "bader_charges_e": {"O135": -1.47, "O141": -1.49, "H144": 0.62, "Hf151": 2.28, "Cl173": -0.7, "sum over the atoms from the gas": 0.05}, "gap_eV": {"r²SCAN+rVV10": 4.21, "HSE06-D3(BJ)": 5.01}, "dipole_e_Å": -0.58}, {"state": "the saddle", "is": "a saddle", "energy_eV": 0.06, "lengths_Å": {"H144–Cl173": 1.29, "Hf151–O141": 2.05, "O141–H144": 2.32, "Hf151–O135": 4.25, "Hf151–Cl173": 3.85}, "angles_deg": {"O141–H144–Cl173": 138, "Hf151–Cl173–H144": 37, "H144–O141–Hf151": 84, "Cl173–Hf151–O141": 62}, "imaginary_wavenumber_per_cm": 231, "bonded_neighbours_Å": {"O135": "H138 0.97, Si87 1.63", "O141": "Si90 1.63, Hf151 2.05", "H144": "Cl173 1.29", "Hf151": "O141 2.05, Cl172 2.42, 10 C at 2.49 to 2.54", "Cl173": "H144 1.29"}, "bader_charges_e": {"O135": -1.47, "O141": -1.53, "H144": 0.31, "Hf151": 2.32, "Cl173": -0.31}, "gap_eV": {"r²SCAN+rVV10": 3.62, "HSE06-D3(BJ)": 4.65}, "dipole_e_Å": -0.42}, {"state": "the path's end", "is": "a minimum", "energy_eV": -0.25, "lengths_Å": {"H144–Cl173": 1.31, "Hf151–O141": 2.05, "O141–H144": 5.19, "Hf151–O135": 4.58, "Hf151–Cl173": 5.3}, "bonded_neighbours_Å": {"O135": "H138 0.97, Si87 1.62", "O141": "Si90 1.62, Hf151 2.05", "H144": "Cl173 1.31", "Hf151": "O141 2.05, Cl172 2.40, 10 C at 2.47 to 2.53", "Cl173": "H144 1.31"}, "bader_charges_e": {"O135": -1.47, "O141": -1.54, "H144": 0.39, "Hf151": 2.32, "Cl173": -0.42}, "gap_eV": {"r²SCAN+rVV10": 3.75, "HSE06-D3(BJ)": 4.57}, "dipole_e_Å": -0.77}, {"state": "the surface after the step", "is": "a minimum", "lengths_Å": {"Hf151–O141": 2.04, "Hf151–O135": 4.57}, "bonded_neighbours_Å": {"O135": "H138 0.97, Si87 1.62", "O141": "Si90 1.63, Hf151 2.04", "Hf151": "O141 2.04, Cl172 2.41, 10 C at 2.48 to 2.53"}, "bader_charges_e": {"O135": -1.47, "O141": -1.54, "Hf151": 2.33}, "gap_eV": {"r²SCAN+rVV10": 3.69, "HSE06-D3(BJ)": 4.61}, "band_edges_from_the_vacuum_eV": {"r²SCAN+rVV10": {"highest_filled": -5.74, "lowest_empty": -2.05}, "HSE06-D3(BJ)": {"highest_filled": -6.26, "lowest_empty": -1.65}}, "dipole_e_Å": -0.48}, {"state": "the leaving gas", "is": "a molecule of HCl", "lengths_Å": {"H144–Cl173": 1.28}, "bonded_neighbours_Å": {"H144": "Cl173 1.28", "Cl173": "H144 1.28"}, "bader_charges_e": {"H144": 0.29, "Cl173": -0.29}, "homo_lumo_gap_eV": {"r²SCAN+rVV10": 7.77, "HSE06-D3(BJ)": 8.29}}, {"state": "the settled product", "bonded_neighbours_Å": {"O135": "H138 0.98, Si87 1.63", "O141": "Si90 1.63, Hf151 1.99", "Hf151": "O141 1.99, Cl172 2.46, 10 C at 2.48 to 2.53"}, "bader_charges_e": {"O135": -1.48, "O141": -1.51, "Hf151": 2.33}, "gap_eV": {"r²SCAN+rVV10": 3.31, "HSE06-D3(BJ)": 4.33}, "dipole_e_Å": -0.21}], "vibrations_at_its_top": {"method": "r²SCAN+rVV10, harmonic, with imaginary wavenumbers written as negative", "moving_atoms": "C10H11Cl2HfO", "zero_point_energy_less_the_reactants_eV": -0.08, "wavenumbers_per_cm": [3276, 3259, 3257, 3251, 3248, 3243, 3238, 3233, 3232, 3225, 2814, 1476, 1473, 1463, 1459, 1401, 1399, 1396, 1390, 1280, 1276, 1158, 1155, 1091, 1085, 1081, 1076, 1042, 1035, 1034, 1029, 944, 934, 927, 915, 867, 862, 862, 857, 854, 844, 832, 829, 823, 814, 789, 630, 622, 621, 612, 466, 391, 318, 317, 301, 293, 286, 274, 258, 228, 175, 173, 166, 145, 127, 104, 98, 94, 84, 80, 57, 52, 44, 37, -239]}, "positions_Å": {"the saddle": "Si87 8.10 6.01 13.00; Si90 10.50 7.78 13.13; O135 8.53 5.16 14.32; H138 8.39 4.20 14.20; O141 10.92 8.40 14.58; H144 11.44 10.50 15.44; Hf151 10.95 7.83 16.55; C152 9.41 9.27 17.86; C153 8.75 9.00 16.64; C154 8.45 7.62 16.60; C155 8.89 7.04 17.81; C156 9.48 8.06 18.59; H157 9.75 10.24 18.19; H158 8.52 9.72 15.88; H159 7.98 7.09 15.79; H160 8.83 6.00 18.07; H161 9.90 7.93 19.58; C162 12.56 9.36 17.74; C163 12.53 8.16 18.51; C164 13.09 7.13 17.74; C165 13.47 7.67 16.49; C166 13.16 9.05 16.50; H167 12.23 10.33 18.06; H168 12.16 8.07 19.52; H169 13.18 6.10 18.03; H170 13.91 7.11 15.68; H171 13.39 9.74 15.71; Cl172 11.00 5.44 16.22; Cl173 10.83 11.60 15.74", "the surface after the step": "Si87 8.10 6.01 13.01; Si90 10.48 7.82 13.10; O135 8.55 5.14 14.31; H138 8.38 4.19 14.18; O141 10.90 8.62 14.45; Hf151 10.96 8.36 16.47; C152 9.64 10.27 17.38; C153 8.81 9.68 16.40; C154 8.46 8.38 16.83; C155 9.05 8.18 18.10; C156 9.75 9.35 18.45; H157 10.05 11.27 17.34; H158 8.48 10.14 15.48; H159 7.88 7.67 16.27; H160 8.99 7.28 18.69; H161 10.30 9.51 19.37; C162 12.73 9.66 17.71; C163 12.67 8.39 18.34; C164 13.11 7.42 17.41; C165 13.40 8.08 16.20; C166 13.18 9.47 16.39; H167 12.48 10.60 18.16; H168 12.37 8.19 19.36; H169 13.16 6.36 17.57; H170 13.70 7.59 15.29; H171 13.36 10.26 15.68; Cl172 10.63 5.98 16.40"}, "notes_on_the_results": {"doubts": ["At the saddle none of the step's own bonds is clearly forming or breaking: each is either well beyond a bond's length or little changed by the unstable mode, in which H144 moves most. So it's either a very loose saddle or that of another motion on the way, such as a group's turning. Values that rest on it are this path's, and a better path may lie lower."]}}, {"sort": "exchange of its C₅H₅ with the face's O–H", "equation": "O–H* + HfCp₂Cl₂ → O–Hf(C₅H₅)Cl₂* + CpH", "reacting_bonds": {"where_the_path's_search_began": "at an OH bonded to one Si, with that group's own hydrogen", "bonds_to_form": ["H144–C153", "Hf151–O141"], "bonds_to_break": ["O141–H144"], "bonds_free_to_break_or_stay": ["Hf151–C152", "Hf151–C153", "Hf151–C154", "Hf151–C155", "Hf151–C156"]}, "outcome": "One saddle was found on the path.", "values": [{"quantity": "barrier, from the bound molecule to the highest saddle", "eV": {"r²SCAN+rVV10": 1.65, "HSE06-D3(BJ)": 1.71, "optB88-vdW": 1.59, "rev-vdW-DF2": 1.6, "ωB97M-V": 1.86}, "agreement": "The slab's 5 methods with dispersion span 0.27 eV, or 16% of r²SCAN+rVV10's value."}, {"quantity": "energy of the highest saddle, from the reactants apart", "eV": {"r²SCAN+rVV10": 0.86, "HSE06-D3(BJ)": 0.83, "optB88-vdW": 0.7, "rev-vdW-DF2": 0.95, "ωB97M-V": 0.96}, "agreement": "The slab's 5 methods with dispersion agree on the sign, and span 0.26 eV, or 30% of r²SCAN+rVV10's value."}, {"quantity": "reaction energy with all the products on the surface, from the reactants apart", "eV": {"r²SCAN+rVV10": -0.61, "HSE06-D3(BJ)": -0.72, "optB88-vdW": -0.86, "rev-vdW-DF2": -0.49, "ωB97M-V": -0.72}, "agreement": "The slab's 5 methods with dispersion agree on the sign, and span 0.37 eV, or 61% of r²SCAN+rVV10's value."}, {"quantity": "reaction energy with the by-product in the gas, from the reactants apart", "eV": {"r²SCAN+rVV10": -0.45, "HSE06-D3(BJ)": -0.58, "optB88-vdW": -0.69, "rev-vdW-DF2": -0.42, "ωB97M-V": -0.53}, "agreement": "The slab's 5 methods with dispersion agree on the sign, and span 0.27 eV, or 60% of r²SCAN+rVV10's value."}, {"quantity": "desorption energy of the by-product, which includes the surface's relaxation afterwards, with no barrier searched for", "eV": {"r²SCAN+rVV10": 0.16, "HSE06-D3(BJ)": 0.14, "optB88-vdW": 0.17, "rev-vdW-DF2": 0.08, "ωB97M-V": 0.19}, "agreement": "The slab's 5 methods with dispersion agree on the sign, and span 0.11 eV, or 69% of r²SCAN+rVV10's value."}], "states": [{"state": "the saddle", "is": "a saddle", "energy_eV": 0.86, "lengths_Å": {"H144–C153": 1.35, "Hf151–O141": 2.16, "O141–H144": 1.38, "Hf151–C152": 2.59, "Hf151–C153": 2.51, "Hf151–C154": 2.58, "Hf151–C155": 2.57, "Hf151–C156": 2.57}, "angles_deg": {"O141–H144–C153": 159, "Hf151–C153–H144": 60, "H144–O141–Hf151": 72, "C152–Hf151–O141": 90, "C153–Hf151–O141": 70, "C154–Hf151–O141": 90, "C155–Hf151–O141": 120, "C156–Hf151–O141": 121}, "imaginary_wavenumber_per_cm": 1189, "bonded_neighbours_Å": {"O141": "Si90 1.64, Hf151 2.16", "H144": "C153 1.35, Hf151 2.18", "Hf151": "O141 2.16, H144 2.18, 10 C at 2.49 to 2.59, Cl172 2.53, Cl173 2.58", "C152": "H157 1.08, C156 1.38, C153 1.45, Hf151 2.59", "C153": "H158 1.09, H144 1.35, C152 1.45, C154 1.46, Hf151 2.51", "C154": "H159 1.08, C155 1.38, C153 1.46, Hf151 2.58", "C155": "H160 1.08, C154 1.38, C156 1.44, Hf151 2.57", "C156": "H161 1.08, C152 1.38, C155 1.44, Hf151 2.57"}, "bader_charges_e": {"O141": -1.48, "H144": 0.38, "Hf151": 2.35, "C152": -0.09, "C153": -0.32, "C154": -0.1, "C155": -0.14, "C156": -0.14}, "gap_eV": {"r²SCAN+rVV10": 2.87, "HSE06-D3(BJ)": 3.82}, "dipole_e_Å": -0.01}, {"state": "the path's end", "is": "a minimum", "energy_eV": -0.61, "lengths_Å": {"H144–C153": 1.09, "Hf151–O141": 1.95, "O141–H144": 4.69, "Hf151–C152": 4.31, "Hf151–C153": 3.97, "Hf151–C154": 2.99, "Hf151–C155": 2.9, "Hf151–C156": 3.79}, "bonded_neighbours_Å": {"O141": "Si90 1.64, Hf151 1.95", "H144": "C153 1.09", "Hf151": "O141 1.95, Cl172 2.40, Cl173 2.46, C165 2.46, C166 2.46, C164 2.51, C162 2.53, C163 2.55", "C152": "H157 1.08, C156 1.35, C153 1.49", "C153": "H144 1.09, H158 1.10, C152 1.49, C154 1.49", "C154": "H159 1.08, C155 1.36, C153 1.49", "C155": "H160 1.08, C154 1.36, C156 1.46", "C156": "H161 1.08, C152 1.35, C155 1.46"}, "bader_charges_e": {"O141": -1.49, "H144": 0.1, "Hf151": 2.4, "C152": -0.02, "C153": 0.0, "C154": -0.12, "C155": -0.14, "C156": -0.03}, "gap_eV": {"r²SCAN+rVV10": 3.03, "HSE06-D3(BJ)": 4.02}, "dipole_e_Å": -0.19}, {"state": "the surface after the step", "is": "a minimum", "lengths_Å": {"Hf151–O141": 1.92}, "bonded_neighbours_Å": {"O141": "Si90 1.64, Hf151 1.92", "Hf151": "O141 1.92, Cl172 2.35, Cl173 2.36, C165 2.47, C163 2.48, C164 2.48, C166 2.49, C162 2.49"}, "bader_charges_e": {"O141": -1.49, "Hf151": 2.41}, "gap_eV": {"r²SCAN+rVV10": 3.33, "HSE06-D3(BJ)": 4.32}, "band_edges_from_the_vacuum_eV": {"r²SCAN+rVV10": {"highest_filled": -5.74, "lowest_empty": -2.41}, "HSE06-D3(BJ)": {"highest_filled": -6.36, "lowest_empty": -2.05}}, "dipole_e_Å": -0.49}]}], "other_sorts_that_were_searched": [{"sort": "exchange of its Cl with the face's N–H", "equation": "N–H* + HfCp₂Cl₂ → N–Hf(C₅H₅)₂Cl* + HCl", "outcome": "The potential ranked it behind those above, so DFT didn't follow it."}, {"sort": "exchange of its C₅H₅ with the face's N–H", "equation": "N–H* + HfCp₂Cl₂ → N–Hf(C₅H₅)Cl₂* + CpH", "outcome": "The potential ranked it behind those above, so DFT didn't follow it."}], "rates": {"about": "Rates are by transition-state theory, from each named method's energies on r²SCAN+rVV10's structures, with a value for each temperature. The spread is the range of the methods' logarithms. rev-vdW-DF2 and optB88-vdW are close kin, so their agreement shows little. Gases are ideal, with their translation, rigid rotation, symmetry number and spin. Calculated vibrations are r²SCAN+rVV10's harmonic ones, of the whole molecule and of the surface's light atoms that it engages. A small imaginary one counts as real, and any under 50 cm⁻¹ is raised to that. Estimated vibrations come from a rule of ours, which turns a gas's rigid motions into soft vibrations and is fitted to calculated ones, so their prefactors are only typical ones. On 919 calculated states, most of them outside that fit, it misses the free energy's thermal part by 12% on average (about 13-fold in a rate at 280 °C), and by far more with bulky ligands, so it's shifted to match a like calculated state where there is one. Every site is taken to cover 0.2 nm², to match the calculated one, to ignore its neighbours and to trap each molecule that strikes it while it's empty. Desorption follows from that by detailed balance. “At once” marks a constant over kT/h, about 10¹³ s⁻¹, where this theory fails and no spread is given. A reaction's rate is how fast an unreacted site is converted for good, if that were its only reaction. A product can fall back until its by-product leaves, or until a further step uses it up, which is assumed to take a second. Only the time that a site spends unreacted is counted, so a rate can exceed that step's. The rate includes the wait for a molecule, so it can't exceed the collisions, and methods that all reach that limit may still differ on the barrier. Tunnelling, other conformers and a weakly bound molecule's free gliding are left out, so the spread isn't the whole error. These are single steps on an ideal face, and not rates of growth.", "celsius": [150, 250, 350, 450], "gas_pressure_Pa": 10, "log10_collisions_with_a_site_per_second": [4.1, 4.1, 4.0, 4.0], "the_whole_molecule": {"vibrations": "calculated", "entropy_of_adsorption_J_per_mol_K_at_250_C_and_1_bar": -190, "desorption": {"log10_prefactor_per_second_at_250_C": 17.8, "arrhenius_activation_energy_eV_at_250_C": {"r²SCAN+rVV10": 0.67, "rev-vdW-DF2": 0.53, "optB88-vdW": 0.78, "HSE06-D3(BJ)": 0.77, "ωB97M-V": 0.79}, "log10_rate_constant_per_second": {"r²SCAN+rVV10": [9.8, 11.3, 12.3, 13.0], "rev-vdW-DF2": [11.4, 12.6, "at once", "at once"], "optB88-vdW": [8.5, 10.3, 11.5, 12.3], "HSE06-D3(BJ)": [8.5, 10.3, 11.5, 12.3], "ωB97M-V": [8.3, 10.2, 11.4, 12.2], "spread": [3.1, 2.4, null, null]}}, "log10_share_of_sites_taken_if_it_did_not_react": {"r²SCAN+rVV10": [-5.6, -7.2, -8.3, -9.0], "rev-vdW-DF2": [-7.2, -8.5, -9.4, -10.0], "optB88-vdW": [-4.4, -6.2, -7.4, -8.3], "HSE06-D3(BJ)": [-4.4, -6.2, -7.5, -8.3], "ωB97M-V": [-4.2, -6.1, -7.3, -8.2], "spread": [3.0, 2.4, 2.1, 1.8]}}, "reactions": [{"equation": "O–H* + HfCp₂Cl₂ → O–Hf(C₅H₅)₂Cl* + HCl", "vibrations": "calculated", "over_its_transition_state_from_the_bound_molecule": {"log10_prefactor_per_second_at_250_C": 12.9, "arrhenius_activation_energy_eV_at_250_C": {"r²SCAN+rVV10": 0.78, "rev-vdW-DF2": 0.8, "optB88-vdW": 0.72, "HSE06-D3(BJ)": 0.8, "ωB97M-V": 0.71}, "log10_rate_constant_per_second": {"r²SCAN+rVV10": [3.6, 5.4, 6.6, 7.5], "rev-vdW-DF2": [3.4, 5.2, 6.4, 7.3], "optB88-vdW": [4.3, 5.9, 7.0, 7.9], "HSE06-D3(BJ)": [3.4, 5.2, 6.4, 7.3], "ωB97M-V": [4.5, 6.1, 7.2, 8.0], "spread": [1.1, 0.9, 0.8, 0.7]}}, "log10_reverse_rate_constant_per_second": {"r²SCAN+rVV10": [8.9, 9.6, 10.1, 10.5], "rev-vdW-DF2": [8.1, 9.0, 9.6, 10.0], "optB88-vdW": [8.6, 9.4, 9.9, 10.3], "HSE06-D3(BJ)": [8.1, 9.0, 9.6, 10.1], "ωB97M-V": [9.8, 10.4, 10.8, 11.0], "spread": [1.7, 1.4, 1.2, 1.0]}, "desorption_of_its_by_product": {"log10_prefactor_per_second_at_250_C": 15.1, "arrhenius_activation_energy_eV_at_250_C": {"r²SCAN+rVV10": 0.29, "rev-vdW-DF2": 0.27, "optB88-vdW": 0.31, "HSE06-D3(BJ)": 0.32, "ωB97M-V": 0.25}, "log10_rate_constant_per_second": {"r²SCAN+rVV10": [11.6, 12.3, 12.7, 13.0], "rev-vdW-DF2": [11.8, 12.5, 12.9, 13.2], "optB88-vdW": [11.3, 12.1, 12.5, 12.9], "HSE06-D3(BJ)": [11.2, 12.0, 12.5, 12.8], "ωB97M-V": [12.1, 12.7, 13.1, "at once"], "spread": [0.9, 0.7, 0.6, null]}}, "log10_chance_that_a_colliding_molecule_reacts_before_it_leaves": {"r²SCAN+rVV10": [-6.1, -5.9, -5.7, -5.6], "rev-vdW-DF2": [-8.0, -7.4, -7.0, -6.7], "optB88-vdW": [-4.2, -4.3, -4.4, -4.4], "HSE06-D3(BJ)": [-5.1, -5.1, -5.1, -5.0], "ωB97M-V": [-3.9, -4.1, -4.2, -4.3], "spread": [4.1, 3.3, 2.8, 2.4]}, "log10_rate_per_site_per_second_if_it_were_the_only_reaction": {"r²SCAN+rVV10": [-2.0, -1.8, -1.7, -1.6], "rev-vdW-DF2": [-3.9, -3.3, -3.0, -2.7], "optB88-vdW": [-0.1, -0.3, -0.4, -0.4], "HSE06-D3(BJ)": [-1.0, -1.0, -1.0, -1.0], "ωB97M-V": [0.2, 0.0, -0.2, -0.3], "spread": [4.1, 3.3, 2.8, 2.4]}}, {"equation": "O–H* + HfCp₂Cl₂ → O–Hf(C₅H₅)Cl₂* + CpH", "vibrations": "calculated and estimated", "over_its_transition_state_from_the_bound_molecule": {"log10_prefactor_per_second_at_250_C": 12.9, "log10_rate_constant_per_second": {"r²SCAN+rVV10": [-5.9, -2.3, 0.1, 1.9], "rev-vdW-DF2": [-5.3, -1.8, 0.5, 2.2], "optB88-vdW": [-5.2, -1.7, 0.6, 2.3], "HSE06-D3(BJ)": [-6.7, -3.0, -0.4, 1.4], "ωB97M-V": [-8.4, -4.4, -1.6, 0.4], "spread": [3.2, 2.7, 2.2, 1.9]}}, "log10_rate_per_site_per_second_if_it_were_the_only_reaction": {"r²SCAN+rVV10": [-11.5, -9.5, -8.2, -7.1], "rev-vdW-DF2": [-12.6, -10.4, -8.9, -7.7], "optB88-vdW": [-9.6, -8.0, -6.8, -6.0], "HSE06-D3(BJ)": [-11.1, -9.2, -7.9, -6.9], "ωB97M-V": [-12.7, -10.5, -8.9, -7.8], "spread": [3.1, 2.5, 2.1, 1.8]}}]}, "notes_on_the_results": {"doubts": ["The crystal's own narrow channels run straight through the slab, to its held back. Its lowest empty level lies at its back."]}, "run_times": ["placing of the adsorbate's starts, by geometry alone: 10 s on 4 vCPUs (Intel Xeon).", "relaxations with a learned potential, and not DFT, 2 runs (173 atoms): 1 to 53 s each on one shared H100.", "anneals by molecular dynamics, and relaxations with a learned potential, and not DFT, 3 runs (162 to 173 atoms): 41 to 73 s each on one shared H100.", "search for poses with the learned potential PET-MAD-S 1.6.0 and D3 (173 atoms): 2,111 s on 16 vCPUs (AMD EPYC).", "r²SCAN+rVV10 relaxation, with the learned potential PET-MAD choosing the steps, 14 runs (150 to 173 atoms): 42 to 642 s each on 16 vCPUs (AMD EPYC, Intel Xeon).", "r²SCAN+rVV10 single point, with a search for lower electronic states, 14 runs (150 to 173 atoms): 46 to 822 s each on 16 vCPUs (AMD EPYC, Intel Xeon).", "r²SCAN+rVV10 relaxation of a molecule in the DFT code, with the learned potential PET-MAD choosing the steps (23 atoms): 36 s on 16 vCPUs (AMD EPYC).", "r²SCAN+rVV10 single point of a molecule in the DFT code, with a search for lower electronic states (23 atoms): 37 s on 16 vCPUs (AMD EPYC).", "search for the step's paths with the learned potential PET-MAD and D3(BJ), 4 runs (173 atoms): 5,201 to 14,368 s each on 32 vCPUs (AMD EPYC).", "first guesses at the step's saddles with the learned potential PET-MAD and D3(BJ), 4 runs (173 atoms): 490 to 1,180 s each on 16 vCPUs (AMD EPYC, Intel Xeon).", "searches for saddles and their ends with a learned potential, and not DFT, 11 runs (173 atoms): 20 to 855 s each on one shared H100.", "turning groups about their bonds, with no energies, 3 runs: 3 to 4 s each on 4 vCPUs (AMD EPYC, Intel Xeon).", "checks of the proposed structures with the learned potential PET-MAD and D3(BJ), 3 runs (173 atoms): 504 to 763 s each on 8 vCPUs (AMD EPYC, Intel Xeon).", "r²SCAN+rVV10 search for saddles and their ends in the DFT code, with the learned potential PET-MAD choosing the steps, 2 runs (173 atoms): 1,518 to 7,023 s each on 32 vCPUs (Intel Xeon).", "r²SCAN+rVV10 relaxation of a molecule in the DFT code, with the learned potential PET-MAD choosing the steps, 2 runs (2 to 11 atoms): 25 to 49 s each on 8 vCPUs (Intel Xeon).", "r²SCAN+rVV10 single point of a molecule in the DFT code, with a search for lower electronic states, 2 runs (2 to 11 atoms): 22 to 71 s each on 8 vCPUs (AMD EPYC, Intel Xeon).", "rev-vdW-DF2 single point, with a search for lower electronic states, 3 runs (150 to 173 atoms): 41 to 175 s each on 16 vCPUs (AMD EPYC, Intel Xeon).", "optB88-vdW single point, with a search for lower electronic states, 3 runs (150 to 173 atoms): 40 to 193 s each on 16 vCPUs (AMD EPYC, Intel Xeon).", "HSE06-D3(BJ) single point, with a search for lower electronic states, 2 runs (171 to 173 atoms): 223 to 588 s each on 16 vCPUs (AMD EPYC).", "ωB97M-V single point, with a search for lower electronic states, 2 runs (171 to 173 atoms): 1,037 to 2,268 s each on 16 vCPUs (AMD EPYC, Intel Xeon).", "rev-vdW-DF2 single point of a molecule in the DFT code, with a search for lower electronic states (23 atoms): 25 s on 16 vCPUs (AMD EPYC).", "optB88-vdW single point of a molecule in the DFT code, with a search for lower electronic states (23 atoms): 30 s on 16 vCPUs (AMD EPYC).", "HSE06-D3(BJ) single point of a molecule in the DFT code, with a search for lower electronic states (23 atoms): 10 s on one H200.", "ωB97M-V single point of a molecule in the DFT code, with a search for lower electronic states (23 atoms): 17 s on one H200.", "rev-vdW-DF2 single point of a molecule in the DFT code, with a search for lower electronic states, 2 runs (2 to 11 atoms): 27 to 34 s each on 8 vCPUs (Intel Xeon).", "optB88-vdW single point of a molecule in the DFT code, with a search for lower electronic states, 2 runs (2 to 11 atoms): 13 to 65 s each on 8 vCPUs (AMD EPYC, Intel Xeon).", "HSE06-D3(BJ) single point of a molecule in the DFT code, with a search for lower electronic states, 2 runs (2 to 11 atoms): 33 to 73 s each on 8 vCPUs (Intel Xeon).", "ωB97M-V single point of a molecule in the DFT code, with a search for lower electronic states, 2 runs (2 to 11 atoms): 96 to 157 s each on 8 vCPUs (Intel Xeon).", "HSE06-D3(BJ) single point, with a search for lower electronic states (150 atoms): 17 s on one H200.", "ωB97M-V single point, with a search for lower electronic states (150 atoms): 26 s on one H200.", "rev-vdW-DF2 single points on 4 structures in the DFT code, with a search for lower electronic states, 2 runs (173 atoms): 221 to 631 s each on 16 vCPUs (AMD EPYC, Intel Xeon).", "optB88-vdW single points on 4 structures in the DFT code, with a search for lower electronic states, 2 runs (173 atoms): 210 to 677 s each on 16 vCPUs (AMD EPYC, Intel Xeon).", "HSE06-D3(BJ) single points on 4 structures in the DFT code, with a search for lower electronic states, 2 runs (173 atoms): 1,310 to 1,429 s each on 16 vCPUs (AMD EPYC, Intel Xeon).", "a run of the DFT code that needed more memory, 2 runs (173 atoms): 1,491 to 8,566 s each on 16 vCPUs (AMD EPYC, Intel Xeon).", "ωB97M-V single points on 4 structures in the DFT code, with a search for lower electronic states, 2 runs (173 atoms): 3,048 to 6,582 s each on 32 vCPUs (AMD EPYC, Intel Xeon).", "r²SCAN+rVV10 force constants by finite differences in the DFT code, 17 runs (23 to 173 atoms): 192 to 1,644 s each on 16 vCPUs (AMD EPYC, Intel Xeon).", "r²SCAN+rVV10 force constants by finite differences in the DFT code (2 atoms): 70 s on 8 vCPUs (Intel Xeon)."]}